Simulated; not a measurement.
{"step": "Mo(NH2)(CO)* → Mo(NH2)* + CO*", "face": "β-Mo₂N(001)", "about": "Part of a network of reactions for the thermal atomic layer deposition of Mo2N on itself. The slab was cut from the crystal at rev-vdW-DF2's lattice (a = 4.244, c = 7.987 Å), and is 10.3 Å thick, with its lowest 67% of atoms held and Mo and N outermost. In rev-vdW-DF2 it had the lowest surface energy of 12 endings with the film's own formula, of 8 low-index faces that aren't polar, each in its smallest cell. In rev-vdW-DF2's tests of this slab with Cl, CO and an adatom, a finer k-mesh than the energies' moved an energy of adsorption by up to 0.03 eV (1.3%), a wider cell (where the site was the same) by 0.01 eV (0.4%), and more held layers by 0.01 eV (0.6%), where the percentages are of those energies' mean size. In rev-vdW-DF2 3.5% of the bulk crystal's phonon modes are imaginary, down to 125i cm⁻¹, so it may distort, though this slab didn't. By that functional's static energies this ending would take up more N wherever the film is stable, so a lone fragment here binds to a face that would probably be partly covered. Vibrations are taken on a rigid slab, so by the reduced mass the stretch of a bond to one of its N, other than H's, can be a quarter or more too low. The film is taken to be this form of the crystal, though it may grow in another, or be amorphous.", "method": "Plane-wave PAW DFT in our DFT code. rev-vdW-DF2 made the structures and vibrations, from starts that learned potentials proposed, and r²SCAN+rVV10, optB88-vdW and RPBE are single points on those structures. optB88-vdW is close kin to rev-vdW-DF2, so their agreement shows little, and RPBE has no dispersion, so it binds large fragments too weakly. A star marks what is adsorbed. Each fragment is alone in its cell on a clean face, where a film that grows is crowded and rough. Energies are electronic, with no zero-point energy unless they say so. The slab is Mo72N36, with its lowest 72 atoms held, in a cell of 1.08 nm² by 27.5 Å, with a dipole correction. Its k-mesh is 2×2 shifted for structures and 3×3 shifted for energies, which are extrapolated from a Gaussian smearing of 0.2 eV. Each energy had a search for lower electronic states. rev-vdW-DF2's also tested for a magnet, and the other methods have spin only where it found one. Wavenumbers are with the slab held still, so by the reduced mass the stretch of a bond to one of its atoms is too low, by up to about half where that atom is much the lighter. Reactants and products are each at their lowest found, and apart, from runs that aren't among those timed here. Atoms count as bonded within 1.22 times the sum of their covalent radii plus 0.1 Å, and hollows of different stacking aren't told apart.", "search": "The learned potential PET-MAD began 18 scans and 40 guesses with the bonds half made, and refined the lowest, which it also tried at 24 other places. Another learned potential climbed from 32 copies of the lowest tops. DFT tried 2 of the lowest paths, and a lower one may exist. Moves between sites and conformers are taken to be faster than the step. One calculator jumped between all these structures, which is the likely cause of any warning on its trajectory's energy.", "known_errors": ["Against 15 barriers of small molecules on Ru, Rh, Ir and NiAl, derived from measurements (three are those of functionals that match molecular beams, one of them RPBE), the mean absolute error was 0.41 eV (46% of the mean size) in rev-vdW-DF2, 0.50 (55%) in r²SCAN+rVV10, 0.35 (39%) in optB88-vdW and 0.16 (18%) in RPBE. On average rev-vdW-DF2 put the 7 from the gas 0.56 eV (77%) too low, the 5 splittings on the surface 0.29 eV (31%) too low and the 3 recombinations 0.28 eV (22%) too high. In rev-vdW-DF2, 29 differences between them of over 0.2 eV (0.87 on average) were 58% off, and 86% had the right sign. So rev-vdW-DF2 missed our pass mark (0.2 eV and 25%, with differences under 50% off and 85% right in sign). RPBE met it. Trends between faces are barely tested. No measured case had a halogen, a precursor or a large ligand, or was on Mo or a silicide.", "In all 26 whole reactions that were checked against tabulated enthalpies (of metal halides, carbonyls and RuO₄), all four methods put the way from the gaseous precursor to the film too far uphill, by a mean 1.6 to 1.9 eV a molecule (47% to 57% of the mean size). Their spread doesn't show this error, and how it's shared among the steps is unknown.", "A random 162 steps were searched again on PET-MAD alone, about three times as hard and from another seed. In rev-vdW-DF2 its top was over 0.1 eV lower (about 14% of a typical barrier) in 24, and that much higher in 11. Only 10 of the lower ones were converged saddles that lead to the products, and those were at most 0.5 eV lower.", "As a test of the program alone, VASP made r²SCAN+rVV10 single points on the same structures for 1099 steps of smaller fragments without spin. Its barriers differed from our DFT code's by a mean 0.004 eV (0.6% of their mean size), and by at most 0.03."], "outcome": "The top is a saddle that was converged on DFT's forces, with a negative curvature along its mode. DFT relaxations from its two sides gave the structures before and after it. Those could stop at 0.05 eV/Å, so either may be a shelf and no true minimum.", "top_above_the_reactants_eV": {"rev-vdW-DF2": 0.6, "r²SCAN+rVV10": 0.69, "optB88-vdW": 0.6, "RPBE": 0.57, "range": "0.12 eV, 20% of their mean size (0.09 eV without RPBE)"}, "reaction_energy_eV": {"rev-vdW-DF2": 0.35, "r²SCAN+rVV10": 0.43, "optB88-vdW": 0.45, "RPBE": 0.5, "range": "0.15 eV, 35% of their mean size (0.10 eV without RPBE)", "signs": "agree"}, "rates": {"about": "By transition-state theory, at kT/h over the highest in free energy of the top and the two sides, with no tunnelling, diffusion or count of equivalent paths. Where two fragments meet, a constant is per site, and is to be multiplied by both coverages. The adsorbate's atoms vibrate harmonically on a rigid slab, with imaginary modes and those under 50 cm⁻¹ raised to that, which understates the entropy of what is loosely bound.", "°C": [200, 300, 400], "forward": {"rev-vdW-DF2_zero_point_change_to_the_top_eV": -0.01, "rev-vdW-DF2_prefactor_over_the_top_at_300_°C_per_s": "1.5e+13", "log10_rate_constant_per_s": {"rev-vdW-DF2": [6.8, 8.0, 8.8], "r²SCAN+rVV10": [6.0, 7.3, 8.2], "optB88-vdW": [6.8, 8.0, 8.8], "RPBE": [7.2, 8.2, 9.0], "range": [1.2, 0.9, 0.8], "range_without_RPBE": [0.8, 0.7, 0.6]}}, "backward": {"rev-vdW-DF2_zero_point_change_to_the_top_eV": 0.01, "rev-vdW-DF2_prefactor_over_the_top_at_300_°C_per_s": "9.1e+12", "log10_rate_constant_per_s": {"rev-vdW-DF2": [10.2, 10.7, 11.0], "r²SCAN+rVV10": [10.2, 10.7, 11.0], "optB88-vdW": [11.2, 11.5, 11.7], "RPBE": [12.0, 12.2, 12.4], "range": [1.8, 1.5, 1.4], "range_without_RPBE": [1.0, 0.8, 0.7]}}}, "in_rev-vdW-DF2": {"apart": {"Mo(NH2)(CO)*": "Mo to 3 Mo and 1 N; C to 2 Mo; O to 1 Mo; N to 1 Mo", "Mo(NH2)*": "Mo to 5 Mo and 1 N; N to 1 Mo", "CO*": "C to 4 Mo; O to 1 Mo"}, "along_the_path": {"before": {"eV_against_the_top_on_the_structures_mesh": -0.24, "parting_Mo1–C2_Å": 2.38, "bonded": "Mo to 5 Mo; C to 1 Mo; N to 1 Mo"}, "top": {"eV_against_the_top_on_the_structures_mesh": 0.0, "parting_Mo1–C2_Å": 3.54, "bonded": "Mo to 5 Mo; C to 1 Mo; N to 1 Mo"}, "after": {"eV_against_the_top_on_the_structures_mesh": -0.46, "parting_Mo1–C2_Å": 4.08, "bonded": "Mo to 5 Mo; C to 4 Mo; O to 1 Mo; N to 1 Mo"}}, "at_the_top": {"bonds_to_the_slab_Å": {"Mo1–Mo(s)": [2.3, 2.57, 2.68, 2.92, 3.18], "C2–Mo(s)": [2.01], "N4–Mo(s)": [2.18]}, "own_bonds_Å": {"C2–O3": 1.19, "Mo1–N4": 2.11, "N4–H5": 1.03, "N4–H6": 1.02}, "bader_charge_e": -0.71, "bader_charges_e": {"Mo1": 0.41, "C2": 0.49, "O3": -1.14, "N4": -1.19, "H5": 0.35, "H6": 0.37}, "work_function_eV": {"clean": 4.15, "with_it": 3.99}, "d_band_centre_of_the_bonded_atoms_when_clean_eV": -0.33, "largest_move_of_a_slab_atom_Å": 0.38, "wavenumbers_cm-1": "61i 64 108 132 171 216 303 342 379 398 509 613 689 701 1485 1732 3334 3425", "structure_Å": "Mo1 0.00 0.00 1.10; C2 2.83 -2.10 1.38; O3 3.26 -2.67 2.34; N4 -1.01 1.65 1.94; H5 -1.88 1.41 2.43; H6 -0.54 2.40 2.46; Mo(s) 0.14 0.55 -2.02; Mo(s) -1.51 -1.01 -0.31; Mo(s) 1.65 1.98 -0.26; Mo(s) -1.25 1.98 -0.20; Mo(s) 1.98 -1.09 -0.13"}}, "notes_on_the_results": {"doubts": ["The minimum just after the top lies 0.22 eV below the products apart, so the way back from there is that much higher."]}, "run_times": ["a search for a fragment's poses with the learned potential PET-MAD (114 atoms): 822 s on 16 vCPUs (AMD EPYC).", "a search for a step's saddles with the learned potential PET-MAD (114 atoms): 1,671 s on 16 vCPUs (AMD EPYC).", "rev-vdW-DF2 search for a saddle and its ends in our DFT code, with the learned potential PET-MAD choosing the steps, 2 runs (114 atoms): 449 to 3,813 s each on 16 vCPUs (Intel Xeon).", "rev-vdW-DF2 relaxation of a slab in our DFT code (108 atoms): 56 s on 16 vCPUs (AMD EPYC).", "rev-vdW-DF2 single point on a slab in our DFT code, with a search for lower electronic states, 3 runs (108 to 114 atoms): 31 to 1,487 s each on 16 vCPUs (AMD EPYC, Intel Xeon).", "r²SCAN+rVV10 single point on a slab in our DFT code, with a search for lower electronic states, 2 runs (108 to 114 atoms): 227 to 409 s each on 16 vCPUs (AMD EPYC, Intel Xeon).", "optB88-vdW single point on a slab in our DFT code, with a search for lower electronic states, 2 runs (108 to 114 atoms): 95 to 129 s each on 16 vCPUs (AMD EPYC, Intel Xeon).", "RPBE single point on a slab in our DFT code, with a search for lower electronic states, 2 runs (108 to 114 atoms): 59 to 122 s each on 16 vCPUs (AMD EPYC, Intel Xeon).", "searches for saddles and their ends with a learned potential, and not DFT (114 atoms): 28 s on one shared H100.", "rev-vdW-DF2 force constants of an adsorbate by finite differences in our DFT code (114 atoms): 1,539 s on 16 vCPUs (Intel Xeon)."]}